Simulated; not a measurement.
{"material": "amorphous Si₅₆H₂₆C₁₃N₅ at 1.908 g/cm³", "family": "covalent amorphous films", "design": {"base": "Si", "second": "N", "second_percent": 5, "third": "C", "third_percent": 13, "fourth": "H", "fourth_percent": 26, "packing": 83}, "nominal_atomic_percent": {"C": 13.0, "H": 26.0, "N": 5.0, "Si": 56.0}, "method": "One cell of this glass, which learned potentials quenched from the melt and DFT then relaxed. One cell's values scatter about the glass's. Springs hindered gas molecules from forming while it was hot, and where there is Si they also hinder any O from bonding to C or H. The density is an input. So fast a quench leaves far more dangling bonds than a real film has, and the composition may really crystallise or unmix. VASP then calculated the cells in r²SCAN+rVV10 at one k-point, without spin. A cell counts as relaxed if no force is over 0.15 eV/Å. A learned potential proposes how the ions follow a strain or a field, and directions in which it slides are pinned. That can leave one cell's modulus a fifth too high. The moduli are Voigt's averages, an upper bound. Neighbours are counted within 0.4 Å of the sum of their covalent radii but not across four-membered rings, and their means are over the atoms other than hydrogen. The mean bond length averages each kind of bond's median, and leaves out bonds to hydrogen. The formation energy is from the elements' crystals and molecules, whose runs had their own cutoff and k-meshes, with no correction. The electrons' responses are plain r²SCAN's. The spectrum is of independent electrons on a finer mesh, with the empty bands raised by HSE06's shift. The index is at 633 nm, from ε∞ in a finite field, with that spectrum's dispersion. A defect's absorption can pull a cell's index below √ε∞.", "check_against_measurements": {"summary": "Against measurements on deposited films, at their measured densities, this method's mean error, and its root-mean-square error in a change, were: Young's modulus 15% high and 31% (9 cases, and 4 with no value); index 31% high and 76% (10 cases, and 7 with no value); dielectric constant κ 4% low and 23% (13 cases, and 1 with no value). Over amorphous materials of all sorts, they were 1% high and 2% for 50 bond lengths, and 1% high and 13% for 53 coordination numbers. The index did no better than predicting no change. No formation energy or thermal conductivity was compared.", "properties": {"Young's modulus": {"bar": "missed, with an error in a change of 31%, against a bar of 22% and 143% for predicting no change", "least_change_taken_as_resolved": "37%"}, "dielectric constant κ": {"bar": "missed, with an error in a change of 23%, against a bar of 15% and 40% for predicting no change", "least_change_taken_as_resolved": "27%"}, "mean bond length": {"bar": "missed, with an error in a change of 2.7% among films, against a bar of 2% and 22% for predicting no change", "least_change_taken_as_resolved": "4%"}, "mean coordination number": {"bar": "missed, with an error in a change of 13% (15% among films), against a bar of 10% and 69% for predicting no change", "least_change_taken_as_resolved": "17%"}}, "failed": {"refractive index": "an error in a change of 76%, against a bar of 3.5% and 18% for predicting no change"}}, "caution": "Some of these results are doubtful; see the notes after them.", "atoms_in_the_cell": {"C": 16, "H": 32, "N": 6, "Si": 69}, "density_g_per_cm3": 1.908, "youngs_modulus_gpa": 75.036, "mean_coordination": 3.857, "mean_bond_length_angstrom": 2.126, "formation_energy_ev_per_atom": 0.095, "pressure_gpa": -3.271, "bulk_modulus_gpa": 39.527, "shear_modulus_gpa": 31.698, "failures": [], "structure_from_the_learned_potential": {"cubic_cell_side_angstrom": 12.504, "positions_angstrom": {"C": [[8.509, 0.585, 12.36], [4.946, 1.258, 2.014], [5.115, 3.952, 3.537], [7.811, 2.772, 2.404], [5.172, 8.135, 3.042], [8.445, 9.117, 3.378], [6.266, 1.312, 4.627], [7.322, 3.898, 5.412], [5.008, 6.163, 5.572], [9.039, 1.538, 5.36], [7.071, 1.505, 7.588], [7.6, 12.153, 2.376], [7.708, 11.288, 5.474], [4.505, 3.11, 6.486], [6.268, 4.658, 7.997], [2.65, 10.942, 8.583]], "H": [[7.909, 6.983, 10.863], [8.242, 6.592, 8.765], [7.888, 9.035, 9.594], [1.157, 3.64, 8.829], [11.633, 1.156, 4.477], [2.872, 10.801, 0.466], [1.397, 6.456, 8.129], [0.342, 7.097, 1.05], [0.174, 11.615, 4.336], [0.595, 9.946, 10.122], [11.289, 2.517, 6.75], [2.371, 7.64, 11.191], [0.492, 4.742, 6.756], [10.932, 12.327, 6.312], [3.794, 7.351, 0.823], [3.686, 0.499, 9.741], [10.744, 8.939, 11.666], [5.146, 8.061, 7.626], [5.843, 8.388, 0.367], [2.764, 0.131, 3.291], [3.095, 9.955, 2.978], [0.864, 9.264, 1.481], [2.681, 11.657, 5.915], [3.956, 8.885, 10.015], [0.221, 1.809, 3.081], [0.435, 11.605, 1.098], [2.997, 9.339, 6.37], [7.223, 10.55, 12.455], [7.923, 8.02, 0.916], [4.942, 10.364, 1.497], [10.022, 1.178, 2.167], [3.879, 5.472, 12.067]], "N": [[5.068, 10.884, 6.86], [10.154, 11.508, 3.936], [7.347, 6.429, 3.984], [5.61, 3.895, 0.692], [5.332, 11.063, 3.93], [6.352, 8.783, 5.423]], "Si": [[2.392, 0.312, 8.929], [7.546, 6.007, 7.597], [9.054, 3.907, 11.82], [11.704, 10.644, 3.751], [8.61, 1.16, 1.713], [3.911, 4.293, 0.481], [6.234, 5.146, 4.536], [3.295, 1.505, 3.037], [7.475, 5.587, 11.136], [5.723, 11.174, 8.494], [10.685, 11.062, 7.456], [2.529, 3.651, 9.422], [8.856, 4.73, 6.147], [8.467, 11.0, 3.67], [4.685, 2.484, 4.724], [10.391, 9.862, 0.285], [3.64, 4.985, 2.783], [1.251, 2.759, 2.57], [9.917, 12.003, 11.659], [3.692, 5.638, 9.121], [8.662, 1.555, 8.676], [10.093, 6.108, 2.232], [1.574, 0.779, 11.177], [9.579, 8.44, 4.954], [11.782, 0.904, 11.663], [3.993, 6.935, 4.098], [9.798, 2.619, 6.787], [5.665, 1.011, 8.762], [5.973, 0.111, 3.237], [11.075, 7.42, 6.935], [9.093, 6.255, 4.379], [7.455, 0.608, 5.938], [6.029, 10.497, 5.458], [5.784, 4.585, 9.817], [8.516, 4.389, 1.544], [7.854, 10.222, 8.692], [1.333, 5.022, 3.404], [2.771, 7.785, 9.763], [12.461, 5.792, 1.658], [5.982, 7.492, 6.523], [4.574, 9.905, 2.857], [3.332, 10.71, 6.852], [0.503, 3.807, 0.495], [12.323, 10.318, 1.519], [1.394, 9.59, 8.904], [7.75, 2.485, 4.286], [12.152, 8.631, 4.963], [2.323, 3.043, 11.681], [8.788, 10.106, 6.518], [5.892, 2.944, 2.123], [3.28, 11.783, 11.929], [3.75, 2.12, 7.956], [5.785, 2.179, 10.839], [8.08, 1.955, 11.062], [10.417, 0.439, 4.874], [4.587, 4.986, 7.0], [11.229, 3.046, 11.78], [6.541, 5.419, 0.764], [9.45, 11.859, 9.291], [5.089, 0.638, 0.188], [9.112, 8.384, 1.734], [1.552, 6.973, 4.804], [6.414, 3.169, 6.927], [5.207, 7.402, 1.29], [3.941, 10.641, 9.923], [6.862, 8.123, 3.869], [7.14, 11.937, 0.494], [0.638, 6.223, 6.858], [12.262, 9.378, 7.261]]}}, "structure_relaxed_by_dft": {"cubic_cell_side_angstrom": 12.504, "positions_angstrom": {"C": [[8.521, 0.601, 12.349], [4.968, 1.26, 2.017], [5.131, 3.954, 3.541], [7.848, 2.776, 2.408], [5.217, 8.147, 3.044], [8.481, 9.122, 3.384], [6.296, 1.318, 4.631], [7.339, 3.896, 5.418], [5.01, 6.159, 5.575], [9.073, 1.555, 5.39], [7.092, 1.486, 7.591], [7.632, 12.149, 2.368], [7.747, 11.302, 5.465], [4.505, 3.078, 6.491], [6.275, 4.631, 7.993], [2.685, 10.899, 8.586]], "H": [[7.948, 6.974, 10.859], [8.174, 6.559, 8.821], [7.923, 9.026, 9.585], [1.215, 3.617, 8.85], [11.703, 1.14, 4.631], [2.876, 10.848, 0.483], [1.315, 6.521, 8.25], [0.347, 7.09, 1.022], [0.282, 11.793, 4.152], [0.618, 9.868, 10.059], [11.309, 2.553, 6.8], [1.288, 6.963, 10.562], [0.364, 4.811, 7.004], [11.071, 12.353, 6.42], [3.846, 7.345, 0.807], [3.654, 0.518, 9.805], [10.747, 8.954, 11.596], [5.141, 8.076, 7.628], [5.898, 8.406, 0.38], [2.775, 0.129, 3.284], [3.114, 9.941, 3.028], [0.906, 9.369, 1.366], [2.736, 11.702, 5.931], [3.961, 9.066, 10.33], [0.225, 1.787, 3.054], [0.437, 11.675, 0.828], [3.035, 9.353, 6.321], [7.204, 10.554, 12.432], [7.965, 8.001, 0.902], [4.932, 10.418, 1.517], [10.051, 1.168, 2.176], [3.878, 5.464, 12.047]], "N": [[5.113, 10.887, 6.882], [10.218, 11.533, 3.955], [7.39, 6.434, 4.024], [5.623, 3.906, 0.695], [5.367, 11.067, 3.953], [6.392, 8.782, 5.445]], "Si": [[2.407, 0.281, 8.945], [7.533, 6.006, 7.615], [9.108, 3.931, 11.841], [11.835, 10.768, 3.629], [8.634, 1.163, 1.713], [3.922, 4.301, 0.48], [6.254, 5.151, 4.542], [3.312, 1.504, 3.05], [7.504, 5.586, 11.152], [5.722, 11.158, 8.545], [10.73, 11.095, 7.421], [2.6, 3.613, 9.419], [8.869, 4.748, 6.176], [8.514, 11.009, 3.667], [4.713, 2.475, 4.724], [10.411, 9.851, 0.243], [3.641, 4.996, 2.793], [1.247, 2.785, 2.615], [9.934, 12.016, 11.649], [3.74, 5.615, 9.116], [8.679, 1.576, 8.684], [10.137, 6.103, 2.283], [1.588, 0.779, 11.183], [9.655, 8.49, 4.942], [11.785, 0.966, 11.664], [3.995, 6.963, 4.109], [9.821, 2.65, 6.824], [5.681, 0.98, 8.764], [6.006, 0.109, 3.253], [10.863, 7.333, 7.641], [9.145, 6.279, 4.441], [7.474, 0.608, 5.945], [6.07, 10.503, 5.478], [5.814, 4.583, 9.824], [8.541, 4.411, 1.572], [7.873, 10.217, 8.688], [1.34, 5.04, 3.457], [2.09, 7.288, 9.342], [12.502, 5.788, 1.666], [5.983, 7.493, 6.537], [4.596, 9.92, 2.88], [3.374, 10.715, 6.842], [0.562, 3.798, 0.486], [12.36, 10.424, 1.389], [1.387, 9.55, 8.81], [7.771, 2.489, 4.291], [12.056, 8.777, 4.873], [2.386, 3.017, 11.683], [8.825, 10.113, 6.51], [5.919, 2.953, 2.128], [3.304, 11.788, 11.913], [3.765, 2.059, 7.947], [5.806, 2.192, 10.823], [8.114, 1.99, 11.066], [10.431, 0.455, 4.894], [4.588, 4.963, 6.996], [11.311, 3.143, 11.624], [6.569, 5.43, 0.772], [9.465, 11.874, 9.271], [5.098, 0.645, 0.185], [9.144, 8.384, 1.732], [1.365, 7.013, 4.908], [6.427, 3.148, 6.923], [5.252, 7.416, 1.295], [3.968, 10.526, 9.974], [6.9, 8.127, 3.881], [7.151, 11.937, 0.492], [0.161, 6.277, 6.792], [12.185, 9.266, 7.209]]}}, "notes_on_the_results": {"known_limit": "A later test found that the cells of amorphous Si₅₆H₂₆C₁₃N₅ at 1.908 g/cm³ (a packing of 83) have partly unmixed. On average, Si is 79% of the atoms in a cell's richer half and 40% in the other, where a random mix would give about 63% and 49%. The means over the cells may therefore depend on their size, and needn't be a uniform film's. "}, "run_times": ["melt and quenches on learned NEPs in LAMMPS, and an anneal on PET-MAD-S 1.6, 6 runs (122 to 123 atoms): 4,452 to 5,235 s each on 4 vCPUs (AMD EPYC, Intel Xeon).", "r²SCAN+rVV10 relaxation in VASP, 6 runs (122 to 123 atoms): 611 to 1,535 s each on 16 vCPUs (AMD EPYC, Intel Xeon).", "r²SCAN response to a field in VASP, 3 runs (122 to 123 atoms): 2,064 to 2,372 s each on 16 vCPUs (AMD EPYC).", "r²SCAN+rVV10 force constants in VASP, 3 runs (122 to 123 atoms): 955 to 1,319 s each on 16 vCPUs (AMD EPYC).", "r²SCAN+rVV10 elastic constants in VASP, 6 runs (122 to 123 atoms): 1,195 to 1,577 s each on 16 vCPUs (AMD EPYC, Intel Xeon).", "HSE06 levels in VASP, 4 runs (122 to 123 atoms): 136 to 214 s each on 16 vCPUs (AMD EPYC, Intel Xeon).", "r²SCAN optical spectrum in VASP, 4 runs (122 to 123 atoms): 748 to 1,061 s each on 16 vCPUs (AMD EPYC, Intel Xeon).", "r²SCAN response to a field in VASP, with no result: 123 s on 16 vCPUs (AMD EPYC)."]}